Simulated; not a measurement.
{"formula": "ScMg2Ga3", "space_group": "P4/mmm", "property": "plasma frequency and Fermi velocity", "method": {"name": "r²SCAN", "program": "The DFT code and BoltzTraP2 26.3.1", "known_error": "In our tests on 28 metals, its plasma frequencies missed the measured ones by 13% in the median and were mostly too high, most of all in the magnets Fe and FeSn, at 1.7 and 2.6 times the measured."}, "notes": ["BoltzTraP2 interpolated the bands from 264 irreducible k-points. The sums over the Fermi surface are at 300 K, without spin–orbit coupling. The plasma frequency is Drude's, unscreened. All electrons are taken to have one mean free path λ, which isn't calculated. Correlations that make electrons heavier are left out.", "These are the figures of the magnetic order that is given, and can change much with that order.", "The remaining notes are on the crystal's structure and ground state.", "r²SCAN can give a metal moments that are too large, or that the real one lacks, and can choose the wrong order."], "caution": "The crystal's structure or ground state is in some doubt; see the notes after the results.", "values": {"plasma_frequency_eV": 6.07, "rms_fermi_velocity_1e5_m_per_s": 8.58, "resistivity_times_mean_free_path_1e-16_ohm_m2": 12.2, "lowest_plasma_frequency_eV": 5.59, "highest_plasma_frequency_eV": 6.29, "resistivity_times_mean_free_path_along_best_axis_1e-16_ohm_m2": 11.2, "resistivity_times_mean_free_path_along_worst_axis_1e-16_ohm_m2": 14.8}, "structure": {"cell": {"a": 3.15, "c": 11.172}, "sites": [["Sc", "1a", 0, 0, 0], ["Mg", "2g", 0, 0, 0.3337], ["Ga", "1d", 0.5, 0.5, 0.5], ["Ga", "2h", 0.5, 0.5, 0.1685]], "relaxed_in": "r²SCAN", "starting_structure": "a calculated one from the Alexandria database"}, "ground_state": {"method": "r²SCAN", "program": "dft", "energy_above_hull_meV_per_atom": 104, "magnetic_order": "antiferromagnetic", "kind_of_order_is_decided_in_this_method": false}, "notes_on_the_results": {"notes": ["The plasma frequency is 6.29 eV in the ab plane and 5.59 along c, with a root mean square of 6.07. On their own k-mesh, these sums have 0.35 states per eV and atom at the Fermi level.", "The resistivity times λ is 11.2 × 10⁻¹⁶ Ω m² in the ab plane and 14.8 along c, with a harmonic mean of 12.2.", "The remaining notes are on the crystal's structure and ground state.", "The magnetic order is undecided, since the lowest states are too close to rank with confidence."]}, "run_times": {"this_property": ["r²SCAN single point with band energies, 5 runs (12 atoms, 484 k-points, spin-polarised): from 12 s (bands at 108 k-points) to 19 s (bands at 320 k-points) on 16 vCPUs (AMD EPYC), summing to 80 s.", "BoltzTraP2, band interpolation and Boltzmann transport, 3 runs (12 atoms, 22 bands): from 35 s (63 irreducible k-points) to 46 s (264 irreducible k-points) on 4 vCPUs (AMD EPYC), summing to 2.1 min.", "Together these used 30 vCPU-minutes."]}}